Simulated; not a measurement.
{"formula": "TlAgTe2", "space_group": "I-4m2", "property": "relaxed structure and ground state", "method": {"name": "HSEsol", "program": "dft", "in_general": "The crystal is relaxed with density functional theory in a plane-wave PAW code, using HSEsol, a hybrid of PBEsol with a quarter of exact exchange at short range, with spin. DFT starts from a learned potential's guess (PET-MAD or PET-OMat) where that lies near the starting structure, and from the starting structure too where the guess goes far. A few collinear magnetic orders are tried wherever a moment survives, and the relaxation keeps the starting symmetry unless such an order lowers it. All this is at 0 K, for perfectly ordered crystals, without zero-point energy, spin–orbit coupling, a Hubbard U or long-range dispersion forces. Here r²SCAN relaxes each crystal first and searches its magnetic orders. HSEsol then relaxes it again on a coarser k-mesh, and its energy is corrected to the usual mesh by the change that r²SCAN shows between the two. In HSE06, where we tested it, that leaves an error of about 2 meV per atom in an insulator, and up to 20 in a metal. Where both functionals give a crystal no moments and a gap of over 0.15 eV, and r²SCAN shows that the coarser mesh displaces its structure, that is corrected in the same way.", "caveats": ["HSEsol keeps HSE06's screening length, which HSE06's authors chose partly by its agreement with 13 solids' measured band gaps."]}, "notes": ["HSEsol began from r²SCAN's result, and ran on a coarser k-mesh. Its energy is corrected to the usual mesh by the change that r²SCAN shows between the two, which in a metal leaves it uncertain by 5 to 20 meV per atom."], "caution": "Some of these results are doubtful; see the notes after them.", "structure": {"cell": {"a": 3.468, "c": 18.696}, "sites": [["Tl", "2a", 0, 0, 0], ["Ag", "2c", 0, 0.5, 0.25], ["Te", "4e", 0, 0, 0.3659]], "relaxed_in": "HSEsol", "starting_structure": "a calculated one from the Materials Project", "before_relaxation": {"space_group": "I-4m2", "cell": {"a": 3.569, "c": 19.01}, "sites": [["Tl", "2a", 0, 0, 0], ["Ag", "2c", 0, 0.5, 0.25], ["Te", "4e", 0, 0, 0.3653]]}}, "values": {"volume_Å3_per_atom": 28.1, "density_g_per_cm3": 8.38, "formation_energy_eV_per_atom": -0.019, "band_gap_eV": 0.0, "magnetic_order": "none"}, "notes_on_the_results": {"notes": ["Relaxed TlAgTe₂: space group I-4m2, 4 atoms in the primitive cell, 28.10 Å³ per atom, 8.38 g/cm³", "Neighbours: Tl has 4 Tl at 3.47 Å and 8 Te at 3.51 Å. Ag has 4 Te at 2.78 Å and 4 Ag at 3.47 Å. Te has 2 Ag at 2.78 Å (77° apart) and 4 Tl at 3.51 Å.", "Formation energy: −0.019 eV per atom, from hcp Tl (space group P6_3/mmc), fcc Ag (space group Fm-3m) and trigonal Te (space group P3_121).", "Magnetism: no moments. No lower state with moments came from a search in r²SCAN, or from a start with high spins in HSEsol.", "r²SCAN had relaxed the crystal to 29.95 Å³ per atom.", "Band gap (HSEsol): none, so it is a metal."], "on_the_method": {"caveats": ["This structure dates from 1964 and is doubtful: its published cell changes greatly when it is relaxed."]}}, "run_times": {"this_calculation": ["The learned potential PET-MAD, first guess at the structure, which DFT may not use (4 atoms): 10 s on 4 vCPUs (AMD EPYC).", "r²SCAN single point, 6 runs (4 atoms): from 5 s (256 k-points, light settings) to 40 s (2,048 k-points) on 4 vCPUs, summing to 96 s.", "r²SCAN relaxation (4 atoms, 324 k-points, 9 steps): 1.8 min on 4 vCPUs (Intel Xeon).", "r²SCAN relaxation (4 atoms, 2,048 k-points, 5 steps): 37 s on 16 vCPUs (AMD EPYC).", "HSEsol single point, 4 runs (4 atoms, 243 k-points): from 36 s to 97 s on 16 vCPUs, summing to 4.7 min.", "PBEsol+U single point (4 atoms, 25 k-points, spin-polarised): 5 s on 4 vCPUs (Intel Xeon).", "HSEsol relaxation (4 atoms, 243 k-points, 5 steps): 2.8 min on 16 vCPUs (AMD EPYC).", "Together these used 2.4 vCPU-hours."]}}